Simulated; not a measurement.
{"formula": "NaBeSb", "space_group": "P6_3/mmc", "property": "core-level shift in X-ray photoemission", "of": {"line": "Na 1s", "reference": "sodium, in space group 229"}, "method": {"name": "r²SCAN without spin–orbit coupling, with a core electron taken out of one atom in a supercell of 54 atoms, and the valence electrons relaxed (ΔSCF). Our own script subtracts the reference crystal's result", "program": "VASP 6.6.1, with our DFT code and pydefect 0.10.1 for a charged supercell's images", "known_error": "In our tests on 31 lines of mostly covalent crystals with a gap and no oxygen or halogen, it missed the measured shifts by 0.3 eV on average, usually too high, and by about 0.9 in diamond, AlN and ZnS, while in ionic oxides most shifts were about 1 eV too high."}, "notes": ["The hole leaves the supercell charged. The screening part includes a correction of +0.23 eV for its periodic images, with the electrons' permittivity of 6.7 to 9.4 that our DFT code gives in r²SCAN.", "Counted from the valence band's top, as the known error's measurements of such crystals are too, a shift tells as much of that top as of the atom's charge. Counted from the Fermi level, as most spectra are, the line would lie higher by up to that top's real distance from the conduction band. The top is r²SCAN's, whose error differs between kinds of state, so a small shift between two crystals with unlike tops may be the functional's.", "If the valence band's top is mainly of the p states of Sb, spin–orbit coupling would raise it, and the shift with it, by tenths of an eV.", "A positive shift is a higher binding energy than the reference's. The initial-state part is from the level's depth in the ground state, and the screening part is positive where the hole is screened less well than in the reference. Satellites, vibrations and surfaces are left out.", "The level's depth is from the crystal's own cell, and the screening part from two runs of the supercell with the same settings, with the hole and without. There the hole's atom is a species of its own, and the others may have softer PAW files.", "The reference was calculated at its measured structure.", "The remaining notes are on the crystal's structure and ground state.", "The gap in r²SCAN is typically 20 to 30% too narrow, by our tests.", "With spin–orbit coupling a gap in r²SCAN is usually too narrow, so it needn't be nearer the real one than the gap without."], "caution": "The crystal's structure or ground state is in some doubt; see the notes after the results.", "values": {"binding_energy_from_the_valence_band_top_eV": 1072.13, "binding_energy_shift_eV": 0.33, "initial_state_part_eV": -0.95, "screening_part_eV": 1.28, "counted_from": "the valence band's top", "reference_counted_from": "the Fermi level"}, "structure": {"cell": {"a": 4.153, "c": 9.283}, "sites": [["Na", "2a", 0, 0, 0], ["Be", "2c", "1/3", "2/3", 0.25], ["Sb", "2d", "1/3", "2/3", 0.75]], "relaxed_in": "r²SCAN", "starting_structure": "a measured one from the Crystallography Open Database"}, "ground_state": {"method": "r²SCAN", "program": "our DFT code", "energy_above_hull_meV_per_atom": 3, "magnetic_order": "none"}, "notes_on_the_results": {"notes": ["The remaining notes are on the crystal's structure and ground state.", "Only estimates put some other structures of this formula higher, so one may still be lower. They rest partly on a stored DFT result in VASP's r²SCAN+D3, shifted by a fit to the scale of our DFT code's r²SCAN, and partly on a structure that a learned potential relaxed, and DFT didn't."]}, "run_times": {"this_property": ["Our DFT code, r²SCAN DFPT permittivity and Born charges with their ground state (6 atoms, 196 k-points, 605-point k-mesh for the density and further k-points of its own for the field's response): 60 s on 4 vCPUs (AMD EPYC).", "pydefect, image-charge correction: 2 s on 4 vCPUs (AMD EPYC).", "Its runs, timed or not, include those on its reference."]}}